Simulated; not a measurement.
{"formula": "HgGa4Sb4Te", "space_group": "R3m", "property": "point defect", "of": {"defect": "Li on Hg's site"}, "method": {"name": "HSE06 supercell at one k-point, with the atoms held where r²SCAN+rVV10 left them after a search in PBEsol, and corrected for its size", "program": "VASP 6.6.1, with our DFT code for the band gap and the permittivities, and pydefect 0.10.1 for the correction"}, "notes": ["Charges from +1 to −1 were calculated, in a supercell of 70 atoms whose images lie 11.5 Å apart. There, at one mean-value k-point, away from Γ, VASP relaxed eight defect structures with PBEsol, and then, with r²SCAN+rVV10, the best at each charge that the defect held. A relaxation stops, often at its first step in the second functional, once it is predicted to gain under 4 meV more in the first or 8 meV in the second, and that gain is counted. One that runs out of steps may have up to 50 meV left. The size correction (after Kumagai and Oba) uses a static permittivity of 15.3 to 15.4 by axis, from our DFT code's perturbation theory with r²SCAN. That functional gives this crystal a direct gap of only 0.22 eV, so the permittivity is a rough one, from a coarse k-mesh that avoids the points of high symmetry.", "Only the nearest neighbours are listed, so longer bonds may be left out.", "A shallow level's depth isn't the hybrid's own, since the model takes its mass and permittivity from the study in r²SCAN.", "The remaining notes are on the crystal's structure and ground state.", "Without spin–orbit coupling, a narrow gap in r²SCAN+rVV10 of a compound of Sb, Te, Hg or Tl can be too wide as well as too narrow.", "With spin–orbit coupling a gap in r²SCAN+rVV10 is usually too narrow, so it needn't be nearer the real one than the gap without."], "caution": "Some of these results are doubtful; see the notes after them.", "values": {"host_band_gap_eV": 0.57, "stable_charges": [0, -1], "transition_levels": [{"charges": "0/-1", "above_valence_band_eV": 0.02, "below_conduction_band_eV": 0.55, "kind": "shallow acceptor"}]}, "structure": {"cell": {"a": 4.352, "c": 54.059}, "sites": [["Hg", "3a", 0, 0, 0], ["Ga", "3a", 0, 0, 0.196], ["Ga", "3a", 0, 0, 0.3993], ["Ga", "3a", 0, 0, 0.594], ["Ga", "3a", 0, 0, 0.7976], ["Sb", "3a", 0, 0, 0.0502], ["Sb", "3a", 0, 0, 0.245], ["Sb", "3a", 0, 0, 0.4483], ["Sb", "3a", 0, 0, 0.8466], ["Te", "3a", 0, 0, 0.6425]], "relaxed_in": "r²SCAN+rVV10", "starting_structure": "a calculated one, made by putting other elements into a structure from the Materials Project or the Crystallography Open Database and relaxing it with the learned potential PET-OMat"}, "ground_state": {"method": "r²SCAN+rVV10", "program": "our DFT code", "energy_above_hull_meV_per_atom": 15, "magnetic_order": "none"}, "notes_on_the_results": {"notes": ["VASP then ran HSE06 on two of the defect's structures and on the perfect cell, with the atoms held. Those are the states that were stable in r²SCAN or might become so, and the hybrid hasn't tested any other charge. The valence-band top is the perfect cell's highest level, moved by r²SCAN's step from its k-point to the true top, and the gap of 0.6 eV is HSE06's by our DFT code. Spin–orbit coupling is left out, and may narrow that gap by up to a few tenths of an eV.", "As the Fermi level rises through the gap, the defect's charge goes from 0 to −1. (0/−1) is shallow: no deeper state of its hole was found, and a hydrogen-like model with a calculated band mass of 0.36 free-electron masses binds it by roughly 0.021 eV. No positive state was found to be stable in the gap.", "Counting from the valence-band top, the study from r²SCAN+rVV10's energies, in the same gap, has (0/−1) shallow, about 0.021 eV from the valence-band top by a hydrogen-like model.", "At a charge of −1, it has 3 Te at 2.63 Å and 1 Sb at 2.69 Å, where Hg had 1 Sb at 2.71 Å and 3 Te at 2.83 Å.", "In HSE06 some of the charge is in a band at a charge of 0, so that state is left out.", "These further numbers aren't settled. A state at a charge of 0 isn't counted, since some of the charge is in a band. If it is counted, then by HSE06's own states, at 0 and −1, (0/−1) lies 0.06 eV inside the valence band. The energy of so spread a hole depends on the cell. At its one k-point, the perfect crystal's highest filled level lies 0.22 eV below the valence-band top, and the hole gains up to 0.06 eV by exchange with itself."], "on_the_method": {"known_error": "Only two deep acceptors' levels were checked, which were 0.06 and 0.13 eV deeper than measured."}}, "run_times": {"this_property": ["Our DFT code, r²SCAN single point, 2 runs (10 atoms): 8 s (49 k-points) and 14 s (169 k-points) on 4 vCPUs (AMD EPYC).", "Our DFT code, r²SCAN single point with band energies, 3 runs (10 atoms, 100 k-points): from 12 s (bands at 3 k-points) to 18 s (bands at 55 k-points) on 4 vCPUs (AMD EPYC), summing to 47 s.", "Our DFT code, HSE06 single point with band energies, 2 runs (10 atoms, 64 k-points, bands at 3 k-points): 2.3 to 2.4 min each on 16 vCPUs (AMD EPYC).", "Our DFT code, r²SCAN single point with band energies (10 atoms, 100 k-points, bands at 4 k-points): 12 s on 4 vCPUs (Intel Xeon 6975P-C).", "Our DFT code, r²SCAN DFPT permittivity and Born charges with their ground state (10 atoms, 25 k-points): 5.8 min on 4 vCPUs (AMD EPYC 9R45).", "Our DFT code, r²SCAN DFPT Γ-point phonons with their ground state (10 atoms, 25 k-points): 52 min on 4 vCPUs (Intel Xeon 6975P-C).", "pydefect, finite-size charge corrections, 8 runs: 2 to 3 s each on 4 vCPUs, summing to 17 s.", "Its runs, timed or not, include those on the perfect crystal, and the semilocal search for the defect's structures."]}}